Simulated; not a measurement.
{"formula": "AgPd3Te6", "space_group": "R3", "property": "electric field gradients and quadrupole couplings", "method": {"name": "r²SCAN+rVV10", "program": "our DFT code", "known_error": "In our tests on 74 crystals, 83 quadrupole couplings of various elements lay typically 10% from the measured ones, and within 25% four times in five, though small ones can be far off."}, "notes": ["The gradients are for atoms at rest. Vzz is the tensor's principal value of largest size. A coupling is the size of eQVzz/h, for the isotope's tabulated quadrupole moment Q (Stone, IAEA, INDC(NDS)-0833, 2021). A site's number counts its element's sites in the structure's order.", "Spin–orbit coupling is left out, which can move the gradients at and beside Te. In our tests it moved some heavy elements' by next to nothing, and Bi's in Bi₂Se₃ by over half."], "caution": "Some of these results are doubtful; see the notes after them.", "structure": {"cell": {"a": 7.124, "c": 17.14}, "sites": [["Ag", "3a", 0, 0, 0], ["Pd", "3a", 0, 0, 0.207], ["Pd", "3a", 0, 0, 0.5225], ["Pd", "3a", 0, 0, 0.7197], ["Te", "9b", 0.0119, 0.657, 0.782], ["Te", "9b", 0.0452, 0.351, 0.2835]], "relaxed_in": "r²SCAN+rVV10", "starting_structure": "a calculated one from the Alexandria database"}, "values": {"sites": {"Ag": {"Vzz_1e21_V_per_m2": 3.71, "asymmetry": 0.0}, "Pd1": {"Vzz_1e21_V_per_m2": 0.53, "asymmetry": 0.0, "Vzz_axis": "along c", "isotope": "105Pd", "quadrupole_coupling_size_MHz": 8.47, "highest_NQR_line_MHz": 2.54}, "Pd2": {"Vzz_1e21_V_per_m2": 0.35, "asymmetry": 0.0, "Vzz_axis": "along c", "isotope": "105Pd", "quadrupole_coupling_size_MHz": 5.6, "highest_NQR_line_MHz": 1.68}, "Pd3": {"Vzz_1e21_V_per_m2": -0.09, "asymmetry": 0.0, "Vzz_axis": "along c", "isotope": "105Pd", "quadrupole_coupling_size_MHz": 1.48, "highest_NQR_line_MHz": 0.443}, "Te1": {"Vzz_1e21_V_per_m2": -30.7, "asymmetry": 0.65}, "Te2": {"Vzz_1e21_V_per_m2": -28.6, "asymmetry": 0.17}}}, "ground_state": {"method": "r²SCAN+rVV10", "program": "our DFT code", "energy_above_hull_meV_per_atom": 105, "magnetic_order": "none"}, "notes_on_the_results": {"notes": ["At Pd3, a coarser mesh of k-points changes the gradient by 10%.", "By Löwdin's projections, Pd1's d orbitals hold 9.21 electrons, and dxy + dx²−y² − (dxz + dyz)/2 − dz² is −0.05, with z along the axis of Vzz; Pd2's d orbitals hold 9.17 electrons, and dxy + dx²−y² − (dxz + dyz)/2 − dz² is −0.05, with z along the axis of Vzz; Pd3's d orbitals hold 9.23 electrons, and dxy + dx²−y² − (dxz + dyz)/2 − dz² is −0.06, with z along the axis of Vzz. These counts move charge from anions to cations, so they compare only between sites with like neighbours, and to about 0.03 electron. A positive imbalance makes Vzz more positive, but uneven p orbitals, which aren't counted, often outweigh it.", "The gradient at Pd1, Pd2 and Pd3 is what is left of large parts that cancel. In our repeats of gradients over 0.3 × 10²¹ V/m² that passed our other checks, our DFT code's and VASP's sizes differed by over a quarter at 3 of 36 sites of Pd and 12 of 55 of Pt.", "At Ag, Te1 and Te2, a coarser mesh of k-points may change the gradient by up to a quarter, or by 0.04 × 10²¹ V/m² where it is small."]}, "run_times": {"this_property": ["Our DFT code, r²SCAN+rVV10 single point with electric field gradients, 2 runs (10 atoms): 36 s (9×9×9 k-mesh) and 99 s (12×12×12 k-mesh) on 16 vCPUs (Intel Xeon).", "Our DFT code, r²SCAN+rVV10 single point (10 atoms, 7×7×7 k-mesh): 22 s on 16 vCPUs (Intel Xeon).", "Together these used 42 vCPU-minutes."]}}